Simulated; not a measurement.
{"series": "The resistance of grain boundaries in WC (WC type): twins by 180° on planes through [1-210]", "what_changes": "twice the plane's angle to (0001). A member keeps its usual name, which may be another description of the same boundary.", "about": "These values are gathered from the members' own records, and the series may have further members that aren't given here. A pair of members is compared in the methods that have both. The methods disagree on it if two put it in opposite orders, each by more than any stated margin, and it's otherwise too close to tell if one is within that margin. Signs are counted likewise. A percentage is null where the mean size is within the margin. Agreement between methods doesn't show that they're right.", "quantities": [{"quantity": "the specific resistance at 300 K, in fΩ m²", "methods_and_checks": ["Landauer transmission from plane-wave DFT, in r²SCAN, PBEsol, LAK (the meta-GGA of Lebeda, Aschebrock and Kümmel) and PBEsol+SOC (with spin–orbit coupling), across one flat, ordered boundary that r²SCAN relaxed from potentials' proposals. The resistance leaves out the perfect crystals' ballistic one. We found no usable measurement of the resistance of a boundary or fault in such a compound. On elemental metals' clean boundaries this method missed its lab check, as in earlier studies, since real polycrystals resisted up to several times as much."], "members": [{"member": "(10-15) twin boundary, at 25°", "note": "Few or none of the search's random starts led straight to this form, so a lower one may well exist. In LAK: a crystal has few channels. ", "r²SCAN": 14.9, "PBEsol": 13.8, "LAK": 16.4, "PBEsol+SOC": 13.2}, {"member": "(10-14) twin boundary, at 31°", "note": "In LAK: a crystal has few channels. ", "r²SCAN": 9.13, "PBEsol": 8.19, "LAK": 11.2, "PBEsol+SOC": 9.17}, {"member": "(10-13) twin boundary, at 41°", "note": "In the transmission's longer slab r²SCAN leaves a force of 0.12 eV/Å on a relaxed atom.", "r²SCAN": 9.53, "PBEsol": 9.07, "LAK": 10.0, "PBEsol+SOC": 9.63}, {"member": "(20-25) twin boundary, at 49°", "note": "Few or none of the search's random starts led straight to this form, so a lower one may well exist.", "r²SCAN": 17.5, "PBEsol": 15.3, "LAK": 18.8, "PBEsol+SOC": 13.7}, {"member": "(10-12) twin boundary, at 59°", "r²SCAN": 4.21, "PBEsol": 3.89, "LAK": 4.56, "PBEsol+SOC": 4.78}, {"member": "(20-23) twin boundary, at 74°", "r²SCAN": 5.82, "PBEsol": 5.07, "LAK": 5.99, "PBEsol+SOC": 5.55}, {"member": "(30-34) twin boundary, at 80°", "note": "Few or none of the search's random starts led straight to this form, so a lower one may well exist.", "r²SCAN": 6.83, "PBEsol": 5.9, "LAK": 8.11, "PBEsol+SOC": 6.57}, {"member": "(10-11) twin boundary, at 97°", "r²SCAN": 3.74, "PBEsol": 3.44, "LAK": 4.15, "PBEsol+SOC": 3.89}, {"member": "(40-43) twin boundary, at 113°", "r²SCAN": 5.25, "PBEsol": 4.59, "LAK": 7.0, "PBEsol+SOC": 5.63}, {"member": "(30-32) twin boundary, at 119°", "r²SCAN": 9.24, "PBEsol": 8.17, "LAK": 10.9, "PBEsol+SOC": 9.11}, {"member": "(20-21) twin boundary, at 132°", "r²SCAN": 10.5, "PBEsol": 9.27, "LAK": 11.9, "PBEsol+SOC": 10.7}, {"member": "(50-52) twin boundary, at 141°", "r²SCAN": 11.3, "PBEsol": 9.4, "LAK": 13.6, "PBEsol+SOC": 9.99}, {"member": "(30-31) twin boundary, at 147°", "r²SCAN": 20.2, "PBEsol": 16.2, "LAK": 27.3, "PBEsol+SOC": 16.4}, {"member": "(40-41) twin boundary, at 155°", "note": "Few or none of the search's random starts led straight to this form, so a lower one may well exist.", "r²SCAN": 11.3, "PBEsol": 8.31, "LAK": 15.3, "PBEsol+SOC": 9.17}], "agreement": {"margin": 0.02, "all methods": {"on_each_member's_sign": {"agree": 14, "disagree": 0}, "on_each_pair's_order": {"agree": 82, "disagree": 8, "too_close_to_tell": 1}}, "PBEsol against r²SCAN": {"on_each_member's_sign": {"agree": 14, "disagree": 0}, "on_each_pair's_order": {"agree": 87, "disagree": 2, "too_close_to_tell": 2}, "mean_difference": -1.35, "mean_absolute_difference_as_percent_of_the_mean_size": 13.5, "mean_absolute_difference_in_changes_between_members_as_percent_of_their_mean_size": 20.5}, "LAK against r²SCAN": {"on_each_member's_sign": {"agree": 14, "disagree": 0}, "on_each_pair's_order": {"agree": 86, "disagree": 4, "too_close_to_tell": 1}, "mean_difference": 1.84, "mean_absolute_difference_as_percent_of_the_mean_size": 18.5, "mean_absolute_difference_in_changes_between_members_as_percent_of_their_mean_size": 31.6}, "PBEsol+SOC against r²SCAN": {"on_each_member's_sign": {"agree": 14, "disagree": 0}, "on_each_pair's_order": {"agree": 84, "disagree": 5, "too_close_to_tell": 2}, "mean_difference": -0.854, "mean_absolute_difference_as_percent_of_the_mean_size": 10.6, "mean_absolute_difference_in_changes_between_members_as_percent_of_their_mean_size": 28.3}}}]}